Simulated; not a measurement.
{"formula": "Ba2NiMoO6", "space_group": "Fm-3m", "property": "band gap and magnetic moments under pressure", "method": {"name": "r²SCAN+U (U = 2.4 eV on Ni and 2.7 eV on Mo), from cells of slightly less and more volume with the shape and atoms relaxed, at 0 K", "program": "dft", "known_error": "In our tests of r²SCAN on nine mostly stiff crystals without moments, the gap's dE/d ln V was on average 1.0 eV from the measured one and its dE/dP 7 meV per GPa, though a soft crystal's error per GPa can be many times that, and those tests say nothing of a magnet's slopes."}, "notes": ["The remaining notes are on the crystal's structure and ground state.", "In our tests on oxides of divalent Mn or Ni, the gap in r²SCAN with a U was mostly too narrow, by up to 1.8 eV.", "r²SCAN+U can choose the wrong magnetic order, or give one to a crystal that really has none."], "caution": "Some of these results are doubtful; see the notes after them.", "values": {"gap_slope_with_pressure_meV_per_GPa": null, "gap_slope_with_log_volume_eV": null, "least_direct_gap_slope_with_log_volume_eV": -2.31, "log_moment_slope_with_log_volume": -0.02, "hydrostatic_bulk_modulus_GPa": 144}, "structure": {"cell": {"a": 8.068}, "sites": [["Ba", "8c", 0.25, 0.25, 0.25], ["Ni", "4a", 0, 0, 0], ["Mo", "4b", 0.5, 0.5, 0.5], ["O", "24e", 0.2613, 0, 0]], "relaxed_in": "r²SCAN+U (U = 2.4 eV on Ni and 2.7 eV on Mo)", "starting_structure": "a measured one from the Crystallography Open Database"}, "ground_state": {"method": "r²SCAN+U", "program": "dft", "energy_above_hull_meV_per_atom": 0, "band_gap_eV": 2.76, "magnetic_order": "antiferromagnetic"}, "notes_on_the_results": {"notes": ["With 2% less and more volume (steps of 0.02 in ln V), and the shape and atoms relaxed, in the same magnetic order, the pressure changes by +3.01 and −2.73 GPa, which is a bulk modulus of 144 GPa.", "The r²SCAN+U gap changes by −10 meV when squeezed and by −23 meV when stretched. Those make no single slope, as the top of the valence bands moves to another k-point when stretched. The squeezed side alone gives a dE/d ln V of 0.52 eV and the stretched side −1.13, and neither counts as a result.", "The least direct gap changes by +47 meV when squeezed and by −45 meV when stretched, so its dE/d ln V is −2.31 eV and its dE/dP is 16.1 meV per GPa.", "The integral of the spin density's size, which is 0.20 μB per atom, changes by +0.05% when squeezed and by −0.05% when stretched, so d ln m/d ln V is −0.02."]}, "run_times": {"this_property": ["r²SCAN+U relaxation in a fixed cell, 5 runs (20 atoms, 196 k-points, spin-polarised): from 16 s (1 step) to 25 s (3 steps) on 16 vCPUs (AMD EPYC), summing to 1.7 min.", "r²SCAN+U single point with band energies, 3 runs (20 atoms, 196 k-points, spin-polarised): from 12 s to 17 s (both of those: bands at 27 k-points) on 16 vCPUs (AMD EPYC), summing to 44 s.", "Together these used 39 vCPU-minutes."]}}